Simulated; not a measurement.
{"formula": "LaRh3Pd2", "space_group": "P6/mmm", "property": "plasma frequency and Fermi velocity", "method": {"name": "r²SCAN", "program": "The DFT code and BoltzTraP2 26.3.1", "known_error": "In our tests on 28 metals, its plasma frequencies missed the measured ones by 13% in the median and were mostly too high, most of all in the magnets Fe and FeSn, at 1.7 and 2.6 times the measured."}, "notes": ["BoltzTraP2 interpolated the bands from 512 irreducible k-points. The sums over the Fermi surface are at 300 K, without spin–orbit coupling. The plasma frequency is Drude's, unscreened. All electrons are taken to have one mean free path λ, which isn't calculated. Correlations that make electrons heavier are left out.", "These are the figures of the magnetic order that is given, and can change much with that order."], "caution": "The crystal's structure or ground state is in some doubt; see the notes after the results.", "structure": {"cell": {"a": 5.3, "c": 4.362}, "sites": [["La", "1a", 0, 0, 0], ["Rh", "3g", 0.5, 0, 0.5], ["Pd", "2c", "1/3", "2/3", 0]], "relaxed_in": "r²SCAN", "starting_structure": "a calculated one from the Alexandria database"}, "values": {"plasma_frequency_eV": 4.62, "rms_fermi_velocity_1e5_m_per_s": 4.27, "resistivity_times_mean_free_path_1e-16_ohm_m2": 10.7, "lowest_plasma_frequency_eV": 4.23, "highest_plasma_frequency_eV": 4.81, "resistivity_times_mean_free_path_along_best_axis_1e-16_ohm_m2": 10.5, "resistivity_times_mean_free_path_along_worst_axis_1e-16_ohm_m2": 11.3}, "ground_state": {"method": "r²SCAN", "program": "dft", "energy_above_hull_meV_per_atom": 62, "magnetic_order": "antiferromagnetic", "kind_of_order_is_decided_in_this_method": false}, "notes_on_the_results": {"notes": ["The plasma frequency is 4.81 eV in the ab plane and 4.23 along c, with a root mean square of 4.62. On their own k-mesh, these sums have 0.80 states per eV and atom at the Fermi level.", "The resistivity times λ is 10.5 × 10⁻¹⁶ Ω m² in the ab plane and 11.3 along c, with a harmonic mean of 10.7.", "The remaining notes are on the crystal's structure and ground state.", "The magnetic order is undecided, since the lowest states are too close to rank with confidence. Only some starts reach its moments, and DFT often gives such a metal moments that the real one lacks, so this one's may not be real."]}, "run_times": {"this_property": ["r²SCAN single point with band energies, 8 runs (12 atoms, 600 k-points, spin-polarised): from 21 s (bands at 198 k-points) to 66 s (bands at 320 k-points) on 16 vCPUs (AMD EPYC), summing to 5.7 min.", "BoltzTraP2, band interpolation and Boltzmann transport, 4 runs (12 atoms, 26 bands): from 6 s (48 irreducible k-points) to 14 s (512 irreducible k-points) on 4 vCPUs (AMD EPYC), summing to 34 s.", "Together these used 93 vCPU-minutes."]}}